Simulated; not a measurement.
{"formula": "Ce2C2Cl", "space_group": "C2/c", "property": "a calculation that gave no result", "of": {"calculation": "small strains"}, "method": {"name": "small strains, for the crystal as relaxed in r²SCAN", "program": "The DFT code for the ground state"}, "notes": ["The remaining notes are on the crystal's structure and ground state.", "r²SCAN leaves the 4f electron of trivalent Ce at the Fermi level, which can make an insulator a metal. A partly filled 4f shell has several states in r²SCAN, and a calculation can end in one that is up to 0.1 eV per atom above the lowest.", "r²SCAN can give a metal moments that are too large, or that the real one lacks, and can choose the wrong order."], "caution": "The crystal's structure or ground state is in some doubt; see the notes after the results.", "structure": {"cell": {"a": 14.646, "b": 4.14, "c": 6.605, "beta": 100.94}, "sites": [["Ce", "8f", 0.1504, 0.1921, 0.1502], ["C", "8f", 0.2217, 0.3677, 0.5279], ["Cl", "4e", 0, 0.7063, 0.25]], "relaxed_in": "r²SCAN", "starting_structure": "a calculated one from the Materials Project"}, "ground_state": {"method": "r²SCAN", "program": "dft", "energy_above_hull_meV_per_atom": 0, "magnetic_order": "antiferromagnetic"}, "notes_on_the_results": {"notes": ["A strained cell's electrons did not reach self-consistency.", "The remaining notes are on the crystal's structure and ground state.", "One compound that might be among its lowest competing phases, Ce₁₈C₁₈Cl₁₁ (from the Materials Project, space group P-1, with 47 atoms in its primitive cell), went uncalculated, so the energy above the hull may be too low."]}, "run_times": {"this_calculation": ["r²SCAN relaxation in a fixed cell for the elastic constants, 4 runs (20 atoms, 294 k-points, spin-polarised): from 17 min (6 steps) to 24 min (8 steps) on 16 vCPUs (AMD EPYC), summing to 80 min.", "r²SCAN relaxation in a fixed cell for the elastic constants, with its SCF unconverged, 7 runs (20 atoms, 294 k-points, spin-polarised): 5.6 to 13 min each on 16 vCPUs (AMD EPYC), summing to 60 min.", "Together these used 37 vCPU-hours."]}}